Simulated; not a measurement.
{"formula": "Mn2TeSe2", "space_group": "Immm", "property": "magnetic ground state among collinear orders", "method": {"name": "r²SCAN", "program": "dft", "known_error": "On metals of V to Ni other than oxides and halides in our tests, it told rightly whether a magnet has a net moment or is an antiferromagnet in 82 of 96, made strong magnets' net moments 14% too large on average, and gave moments to 13 of 22 that have no magnetic order. Its competing phases and elements may have used any of our builds. Put on one zero, their energies agreed within 0.13 meV per atom in nine of ten, but about one magnetic run in fifty ended in another state."}, "notes": ["The moments are spins alone, and a site's is that within a sphere whose radius is about 0.4 of its atom's shortest bond.", "The values with spin–orbit coupling rest on a further run, with no atom moved and the spins started along c. All the others leave it out.", "The polarisation is averaged over about 0.1 eV.", "Without a U, r²SCAN can turn an insulating sulfide or selenide with moments into a metal, as r²SCAN did GaV₄S₈ in our tests, though most such metals had no gap in HSE06 either.", "r²SCAN can give a metal moments that are too large, or that the real one lacks, and can choose the wrong order.", "r²SCAN's large moments on Mn made several metals' volumes over 5% too large in our tests."], "caution": "Some of these results are doubtful; see the notes after them.", "values": {"magnetic_order": "ferromagnetic", "kind_of_order_is_decided_in_this_method": true, "net_moment_μB_per_formula_unit": 8.0, "magnetisation_T": 0.79, "site_moments_μB": {"Mn": 4.01, "Te": -0.19, "Se": -0.11}, "spin_polarisation_at_fermi_level_percent": 100, "whole_band_gap_of_the_insulating_spin_eV": 0.96, "with_spin_orbit": {"sizes_of_spin_moments_μB": {"Mn": 4.01, "Te": 0.18}, "net_spin_moment_μB_per_formula_unit": 8.03}, "without_it_on_the_same_k_points": {"sizes_of_spin_moments_μB": {"Mn": 4.01, "Te": 0.19}, "net_spin_moment_μB_per_formula_unit": 8.0}, "list_of_orders": [{"order": "parallel spins", "energy_meV_per_magnetic_atom": 0}, {"order": "spins opposed in all of the Mn–Mn pairs at 3.72 Å, none at 3.80 Å, none at 5.22 Å and none at 5.59 Å", "energy_meV_per_magnetic_atom": 33}, {"order": "spins opposed in half of the Mn–Mn pairs at 3.72 Å, all at 3.80 Å, none at 5.22 Å and none at 5.59 Å", "energy_meV_per_magnetic_atom": 53}, {"order": "spins opposed in 1/4 of the Mn–Mn pairs at 3.72 Å, half at 3.80 Å, none at 5.22 Å and half at 5.59 Å", "energy_meV_per_magnetic_atom": 107}, {"order": "spins opposed in half of the Mn–Mn pairs at 3.72 Å, none at 3.80 Å, all at 5.22 Å and all at 5.59 Å", "energy_meV_per_magnetic_atom": 283}]}, "structure": {"cell": {"a": 3.798, "b": 5.217, "c": 11.921}, "sites": [["Mn", "4i", 0, 0, 0.1719], ["Te", "2b", 0, 0.5, 0.5], ["Se", "4j", 0.5, 0, 0.3154]], "relaxed_in": "r²SCAN", "starting_structure": "a calculated one from the Alexandria database"}, "ground_state": {"method": "r²SCAN", "program": "dft", "energy_above_hull_meV_per_atom": 137}, "notes_on_the_results": {"notes": ["By their coarse meshes of k-points, the list's energies can be several meV off.", "The pairs that Te or Se bridges at over 140° are Mn–Se–Mn at 5.22 Å (173°); and Mn–Te–Mn at 5.59 Å (180°).", "This is the lowest state found from 11 collinear starts. The list's distances and energies, per Mn, are from rougher runs with fewer k-points, on the structure relaxed from parallel spins. With the two compared states relaxed and with the full k-points, the best other state lies 25 meV per Mn higher. The list leaves out further states, from +143 up.", "It is a half-metal, with its gap in the minority spin."]}}